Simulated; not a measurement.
{"formula": "CsTeF6", "space_group": "R-3m", "property": "effective masses", "method": {"name": "r²SCAN without spin–orbit coupling or phonons, as the bare bands' conductivity masses, averaged over each edge's carriers at 300 K", "program": "The DFT code and BoltzTraP2 26.3.1"}, "notes": ["A carrier's mass is the harmonic mean over directions.", "The distance to the next band is the least at one k-point, among the states within 0.1 eV of the edge.", "The moments are held in their order, which a real crystal may have lost at 300 K. Another order, even of nearly the same energy, can halve or double a heavy mass.", "The remaining notes are on the crystal's structure and ground state.", "r²SCAN can choose the wrong magnetic order, or give one to a crystal that really has none."], "caution": "Some of these results are doubtful; see the notes after them.", "values": {"electron_mass_mₑ": 6.3, "electron_masses_by_direction_mₑ": {"in the ab plane": 8.1, "along c": 4.3}, "electron_density_of_states_mass_mₑ": 5.6, "effective_density_of_conduction_states_at_300_K_per_cm3": 3.3e+20, "distance_to_the_next_conduction_band_of_its_spin_eV": 4.42, "hole_mass_mₑ": 11, "hole_masses_by_direction_mₑ": {"in the ab plane": 17, "along c": 6.7}, "hole_density_of_states_mass_mₑ": 15, "effective_density_of_valence_states_at_300_K_per_cm3": 1.5e+21, "distance_to_the_next_valence_band_of_its_spin_eV": "over 3"}, "structure": {"cell": {"a": 8.132, "c": 8.183}, "sites": [["Cs", "3a", 0, 0, 0], ["Te", "3b", 0, 0, 0.5], ["F", "18h", 0.1121, 0.8879, 0.6419]], "relaxed_in": "r²SCAN", "starting_structure": "a calculated one from the Alexandria database"}, "ground_state": {"method": "r²SCAN", "program": "dft", "energy_above_hull_meV_per_atom": 70, "magnetic_order": "antiferromagnetic"}, "notes_on_the_results": {"notes": ["Holes: 17.2 mₑ in the ab plane and 6.69 along c, with a harmonic mean of 11.3. Their density-of-states mass, with all bands and valleys, is 15.4 mₑ. At the edge's own wavevector, the next band of its spin lies 3.81 eV lower. Among the states within 0.1 eV of the edge, that vertical distance falls to about 3.65 eV.", "The gap of these bands, 0.68 eV, is well under HSE06's, 1.61, so their edges may be other states than the real ones, or have other shapes.", "The magnetic cell is twice as large as the crystal's primitive cell. That folds the bands, so the next band can be the same one, brought from another wavevector.", "The remaining notes are on the crystal's structure and ground state.", "Each spin is spread over several atoms or lies between them. The spin density's absolute value adds up to 1.09 μB per formula unit, and the moments within atomic spheres, without their signs, to 0.83. The state that counts as parallel spins has a net moment of 1.00 μB per formula unit.", "Where a spin is spread over several atoms, as here, the gap in r²SCAN was typically about half of HSE06's in our tests.", "By the formula's charges, its Te has a partly filled s shell, so in the real crystal those ions may split into two valences, and have no moments. In our tests the lowest forms of BaBiO₃, SrBiO₃ and BiO₂ had two Bi sites and no moments."], "on_the_method": {"known_error": "We have no test on magnets or on bands as narrow as its electrons' and holes', whose masses depend strongly on the functional, and whose real carriers often hop as small polarons."}}, "run_times": {"this_property": ["r²SCAN single point with band energies, 3 runs (16 atoms, 175 k-points, spin-polarised): from 36 s (bands at 1 k-point) to 2.0 min (bands at 160 k-points) on 4 vCPUs (Intel Xeon), summing to 4.0 min.", "r²SCAN single point with band energies, 2 runs (16 atoms, 175 k-points, bands at 320 k-points, spin-polarised): 35 to 50 s each on 16 vCPUs (Intel Xeon).", "BoltzTraP2, band interpolation and Boltzmann transport (16 atoms, 4 bands, 146 irreducible k-points): 3 s on 4 vCPUs (AMD EPYC).", "Together these used 39 vCPU-minutes."]}}